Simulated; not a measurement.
{"title": "A matched pair for the selective deposition of Mo: Mo(CO)₆, with pyrrole as the inhibitor, on Mo(110) and on SiO₂", "precursor": "Mo(CO)₆ [hexacarbonylmolybdenum]", "inhibitor": "pyrrole", "co-reactant": "H₂ [hydrogen]", "series": ["Selective deposition: Mo(CO)₆ [hexacarbonylmolybdenum], after each inhibitor, on two surfaces. The first is bare Mo(110), and the second is amorphous SiO₂ with 4.1 OH per nm²"], "method": "Plane-wave PAW DFT, on periodic slabs. Learned potentials quenched any glass and proposed the poses and paths, and r²SCAN+rVV10 refined the lowest, so it gives the structures, bond lengths and charges. The other functionals' energies are single points on those structures, with hybrids only where the slab has a gap. A lower pose or path may exist, and only a few sorts of first reaction were searched. On a layer those were up to three sorts at what is left of the surface, and one attack on the inhibitor.", "known_errors": "Such calculations failed our test of whether they predict a measured selectivity. A kinetic rule, which we fixed beforehand, turned their energies into a call of growth on one surface, on the other, or with no selectivity. It was right for 22 of 50 published cases (44%), where always saying “no selectivity” is right for 25. Of the 25 selective cases it got 6 and had 3 backwards, and it called 9 of the other 25 selective. Where all the functionals agreed it was right for 19 of 38. On 24 further cases it got 11, as does that same guess. This tests the slabs, the energies and that rule together, and says nothing of any one energy's accuracy. The simpler comparisons of rates that are given here weren't tested themselves, and neither they nor the methods' agreement should be read as a forecast of whether or where a film grows. Each surface is one small, ideal patch, which is taken to stay as it is. A rate is that of the most reactive site that was found, however scarce, so a face with few such sites can seem as reactive as one with many. Steps, grain boundaries, dirt, later reactions, the precursor's decomposition in the gas and the growth of nuclei are left out, so a ratio of first steps' rates isn't a film's selectivity. This method's transition states missed our check against measurements: r²SCAN+rVV10 put 18 of 19, mostly of small molecules on silicon and metals, lower against the gas than experiments do, and was off by 0.38 eV on average (76% of their mean size, or 3.7 decades in a rate at 250 °C), and rev-vdW-DF2 by 0.30 eV (59%). A second check judged r²SCAN+rVV10's mean errors by pass marks that we fixed beforehand. Its measurements are mostly of small molecules, and its desorptions mostly of weakly bound ones, near 200 K. The 55 free-energy barriers to desorption from metals were 22% off, mostly too high, which passes, but is no better than guessing one value for all (rev-vdW-DF2 was 30% off, mostly too low, and misses). Without Au and Ag r²SCAN+rVV10's error is 32%, which would miss. The 31 on bare oxides and graphite were 18% off, which passes (rev-vdW-DF2 was 29% off, and misses). The 20 prefactors of desorption were 1.5 decades off, mostly too high, which only just passes, but is no better than guessing one value for all. The 16 free-energy barriers to a first reaction on metals were 26% off, mostly too low, which misses (rev-vdW-DF2 was 26% off, mostly too low, and misses). The 14 free-energy barriers to a layer's decomposition on metals were 51% off, mostly too high, which misses, and is no better than guessing one value for all (rev-vdW-DF2 was 50% off, and misses). The worst was four times too high, in a perfect layer that left its fragments no free site, and 3 more layers gave no value. The 10 chances that a precursor reacts at a collision were 4.2 decades off, too high in 8, which misses, and is no better than guessing one value for all (rev-vdW-DF2 was 4.0 decades off, too high in 8, and misses). About half of those references are our estimates from the dose that saturates a face, whereas the calculation is for its best site. The 12 chances that H₂ or CH₄ reacts at a collision with a metal were 1.6 decades off, too high in 12, which passes (rev-vdW-DF2 was 1.0 decades off, too high in 10, and passes). The 43 full layers' densities were 27% off, which misses. On metals the outcome was right for 42 of 43 molecules that react on heating, and 18 of 27 that leave whole, which misses. Another 5 of its slowest cases hadn't ended. No rate was checked for a precursor of Mo, Ru or Hf, on a native oxide, or for any precursor on a layer. The SiO₂ slab isn't in its lowest form. The values here count from the slab as it was prepared, unless they say otherwise.", "definitions": "Energies are electronic ones, in eV, with no zero-point term. A binding energy, a top and a reaction energy count from the surface and the molecule apart, and are negative where they lie lower. A reaction's top is its highest saddle, or what stands in for one, and its products may lie higher still. Its barrier is that top above the whole molecule's bound state, as it's given. No barrier was searched between that state and the gas or a path's start, so the desorption barrier is taken as the binding's size. A reaction's values are those of the site where its path was followed, and its product may lie lower at another. A table of the fastest reaction's rates takes each method's own fastest at each temperature. But on a layer each reaction's way in from the gas was followed too, and gives the top where it's the harder step. A layer's loss counts from the intact layer, with any co-reactant apart. It's that of one of the better-held molecules, so a weaker one may go sooner, and the last ones later. A method that has no value for it is given r²SCAN+rVV10's in the fates. Those and the uptakes are a freshly dosed layer's, before any co-reactant. A star marks what is bound to the surface, and ·H a molecule or ligand that has taken up a hydrogen.", "rates": {"about": "Rates are by transition-state theory, from each named method's energies on r²SCAN+rVV10's structures, with a value for each temperature. The spread is the range of the methods' logarithms. rev-vdW-DF2 and optB88-vdW are close kin, so their agreement shows little. Gases are ideal, with their translation, rigid rotation, symmetry number and spin. Calculated vibrations are r²SCAN+rVV10's harmonic ones, of the whole molecule and of the surface's light atoms that it engages. A small imaginary one counts as real, and any under 50 cm⁻¹ is raised to that. Estimated vibrations come from a rule of ours, which turns a gas's rigid motions into soft vibrations and is fitted to calculated ones, so their prefactors are only typical ones. On 919 calculated states, most of them outside that fit, it misses the free energy's thermal part by 12% on average (about 13-fold in a rate at 280 °C), and by far more with bulky ligands, so it's shifted to match a like calculated state where there is one. For a bulky precursor that is bonded or reacting on an insulator's layer, that shift instead comes from fits of ours to how tightly its structure is held, made on about 4,000 calculated states. With each face left out in turn, they miss those states' thermal part by 5% on average (about threefold in a rate at 250 °C). They're less sure in the most crowded states, and at a top that is no saddle. On a conductor's layer the same fits are used, and are less sure, since they were made on insulators. They're corrected there by half of their mean miss on the clean face, for that precursor or else for others. Every site is taken to cover 0.2 nm², to match the calculated one, to ignore its neighbours and to trap each molecule that strikes it while it's empty. Desorption follows from that by detailed balance. “At once” marks a constant over kT/h, about 10¹³ s⁻¹, where this theory fails and no spread is given. A reaction's rate is how fast an unreacted site is converted for good, if that were its only reaction. A product can fall back until its by-product leaves, or until a further step uses it up, which is assumed to take a second. Only the time that a site spends unreacted is counted, so a rate can exceed that step's. A layer's group that leaves as a molecule counts as lost only once it's in the gas. An H atom that splits off an arriving molecule on a metal is assumed not to return. The rate includes the wait for a molecule, so it can't exceed the collisions, and methods that all reach that limit may still differ on the barrier. Tunnelling, other conformers and a weakly bound molecule's free gliding are left out, so the spread isn't the whole error. These are single steps on an ideal face, and not rates of growth.", "celsius": [150, 250, 350], "pressures_Pa": {"precursor": 10, "inhibitor": 100, "co-reactant": 100}}, "surfaces": {"Mo(110)": {"is": "bare Mo(110)", "work_function_eV": {"r²SCAN+rVV10": 4.74}}, "SiO₂": {"is": "amorphous SiO₂ with 4.1 OH per nm²", "note": "This is one patch of 1.5 nm² of one glass, whose sites differ from each other and from other patches'. It has strained small rings, and hollows about 5 Å deep.", "slab's_band_edges_from_the_vacuum_eV": {"r²SCAN+rVV10": {"highest_filled": -8.15, "lowest_empty": -1.93}, "HSE06-D3(BJ)": {"highest_filled": -9.09, "lowest_empty": -1.75}}}}, "precursor_on_the_clean_surfaces": {"Mo(110)": {"cell": "1.12 nm², 64 atoms before the gas, 3×3 k-points and 540 eV", "doubts": ["Some of these results are doubtful; see the notes after them."], "whole_molecule": {"held_by": "9 bonds between its C and the face's Mo, 4 bonds between its Mo and the face's Mo and 5 bonds between its O and the face's Mo", "shortest_distances_Å": {"its C to the face's Mo": 2.02, "its Mo to the face's Mo": 2.69, "its O to the face's Mo": 2.12}, "its_most_stretched_bond": "Mo–C, by 22%", "bader_charge_of_the_bound_molecule_e": -3.18, "binding_energy_eV": {"r²SCAN+rVV10": -5.35, "rev-vdW-DF2": -4.77, "optB88-vdW": -4.51, "spread": "0.84 eV (16%)"}, "vibrations": "calculated", "desorption": {"log10_prefactor_per_second_at_250_C": 20.0, "log10_rate_constant_per_second": {"r²SCAN+rVV10": [-44.3, -32.0, -23.7], "rev-vdW-DF2": [-37.4, -26.4, -19.0], "optB88-vdW": [-34.3, -23.9, -16.9], "spread": [10.0, 8.1, 6.8]}}}, "fastest_reaction_by_r²SCAN+rVV10_at_250_C": {"equation": "Mo(CO)₆ → Mo(CO)₅* + CO*", "doubts": ["Some of these results are doubtful; see the notes after them."], "sort": "scission of its Mo–CO bond", "lengths_at_its_top_Å": {"Mo–C, parting": 2.7}, "bader_charge_of_the_gas's_atoms_at_its_end_e": -3.06, "barrier_eV": {"r²SCAN+rVV10": 0.04, "rev-vdW-DF2": 0.15, "optB88-vdW": 0.19, "spread": "0.15 eV"}, "top_eV": {"r²SCAN+rVV10": -5.31, "rev-vdW-DF2": -4.62, "optB88-vdW": -4.32, "spread": "0.99 eV (19%)"}, "reaction_energy_eV": {"r²SCAN+rVV10": -5.92, "rev-vdW-DF2": -5.3, "optB88-vdW": -5.03, "spread": "0.89 eV (15%)"}, "vibrations": "calculated", "log10_prefactor_per_second_at_250_C": 12.5, "notes_on_the_results": {"doubts": ["One of its bonds parts where no saddle was located, so its saddle is that of another stage.", "Its reaction energy is that of a lower form of the product, to which no way was calculated."]}}, "log10_rate_of_the_fastest_reaction_per_site_per_second": {"r²SCAN+rVV10": [4.2, 4.1, 4.1], "rev-vdW-DF2": [4.2, 4.1, 4.1], "optB88-vdW": [4.2, 4.1, 4.1], "spread": [0.0, 0.0, 0.0]}, "notes_on_the_results": {"doubts": ["The bound molecule has a bond far longer than in the gas (Mo–C, by 22%), so it's only loosely called whole."]}}, "SiO₂": {"cell": "1.45 nm², 101 atoms before the gas, 1×1 k-points and 540 eV", "whole_molecule": {"held_by": "2 hydrogen bonds between its O and the face's H", "shortest_distances_Å": {"its O to the face's H": 1.9}, "bader_charge_of_the_bound_molecule_e": 0.0, "binding_energy_eV": {"r²SCAN+rVV10": -0.76, "rev-vdW-DF2": -0.64, "optB88-vdW": -0.95, "HSE06-D3(BJ)": -0.89, "ωB97M-V": -0.78, "spread": "0.31 eV (41%)"}, "vibrations": "calculated", "desorption": {"log10_prefactor_per_second_at_250_C": 17.6, "log10_rate_constant_per_second": {"r²SCAN+rVV10": [9.9, 11.4, 12.3], "rev-vdW-DF2": [11.3, 12.5, "at once"], "optB88-vdW": [7.5, 9.5, 10.8], "HSE06-D3(BJ)": [8.3, 10.1, 11.3], "ωB97M-V": [9.6, 11.1, 12.2], "spread": [3.8, 3.0, null]}}}, "fastest_reaction_by_r²SCAN+rVV10_at_250_C": {"equation": "Mo(CO)₆ → Mo(CO)₅* + CO", "sort": "loss of its CO to the gas", "lengths_at_its_top_Å": {"Mo–C, parting": 3.02, "Mo–O, forming": 2.88}, "barrier_eV": {"r²SCAN+rVV10": 1.13, "rev-vdW-DF2": 1.16, "optB88-vdW": 1.09, "HSE06-D3(BJ)": 1.14, "ωB97M-V": 0.99, "spread": "0.17 eV (15%)"}, "top_eV": {"r²SCAN+rVV10": 0.37, "rev-vdW-DF2": 0.52, "optB88-vdW": 0.14, "HSE06-D3(BJ)": 0.25, "ωB97M-V": 0.22, "spread": "0.38 eV (103%)"}, "reaction_energy_with_the_by_product_in_the_gas_eV": {"r²SCAN+rVV10": 0.25, "rev-vdW-DF2": 0.41, "optB88-vdW": 0.06, "HSE06-D3(BJ)": 0.16, "ωB97M-V": 0.05, "spread": "0.36 eV (144%)"}, "desorption_barrier_of_the_by_product_eV": {"r²SCAN+rVV10": 0.11, "rev-vdW-DF2": 0.09, "optB88-vdW": 0.14, "HSE06-D3(BJ)": 0.12, "ωB97M-V": 0.11, "spread": "0.05 eV (45%)"}, "vibrations": "calculated", "log10_prefactor_per_second_at_250_C": 13.3}, "log10_rate_of_the_fastest_reaction_per_site_per_second": {"r²SCAN+rVV10": [-5.7, -4.7, -4.0], "rev-vdW-DF2": [-7.4, -6.1, -5.2], "optB88-vdW": [-2.9, -2.5, -2.1], "HSE06-D3(BJ)": [-4.2, -3.5, -3.0], "ωB97M-V": [-3.8, -3.2, -2.7], "spread": [4.5, 3.6, 3.1]}}}, "inhibitor_on_the_clean_surfaces": {"Mo(110)": {"cell": "1.12 nm², 64 atoms before the gas, 3×3 k-points and 510 eV", "whole_molecule": {"held_by": "6 bonds between its C and the face's Mo and 1 bond between its N and the face's Mo", "shortest_distances_Å": {"its C to the face's Mo": 2.2, "its N to the face's Mo": 2.2}, "its_most_stretched_bond": "C–C, by 8%", "bader_charge_of_the_bound_molecule_e": -1.02, "binding_energy_eV": {"r²SCAN+rVV10": -2.5, "rev-vdW-DF2": -2.25, "optB88-vdW": -2.12, "spread": "0.38 eV (15%)"}, "vibrations": "calculated", "desorption": {"log10_prefactor_per_second_at_250_C": 18.5, "log10_rate_constant_per_second": {"r²SCAN+rVV10": [-11.2, -5.5, -1.7], "rev-vdW-DF2": [-8.3, -3.2, 0.3], "optB88-vdW": [-6.7, -1.9, 1.4], "spread": [4.5, 3.6, 3.1]}}}, "fastest_reaction_by_r²SCAN+rVV10_at_250_C": {"equation": "pyrrole → C₄H₄N* + H*, by C–H scission", "doubts": ["Some of these results are doubtful; see the notes after them."], "sort": "scission of one of its C–H bonds", "lengths_at_its_top_Å": {"C–H, parting": 1.57}, "bader_charge_of_the_gas's_atoms_at_its_end_e": -1.52, "barrier_eV": {"r²SCAN+rVV10": 0.87, "rev-vdW-DF2": 0.84, "optB88-vdW": 0.89, "spread": "0.05 eV (6%)"}, "top_eV": {"r²SCAN+rVV10": -1.63, "rev-vdW-DF2": -1.42, "optB88-vdW": -1.23, "spread": "0.40 eV (25%)"}, "reaction_energy_eV": {"r²SCAN+rVV10": -2.74, "rev-vdW-DF2": -2.44, "optB88-vdW": -2.29, "spread": "0.45 eV (16%)"}, "vibrations": "calculated", "log10_prefactor_per_second_at_250_C": 13.6, "notes_on_the_results": {"doubts": ["By r²SCAN+rVV10 at 250 °C its H could return within a second, so its rate holds only if that H is carried off."]}}, "log10_rate_of_the_fastest_reaction_per_site_per_second": {"r²SCAN+rVV10": [4.7, 5.4, 5.4], "rev-vdW-DF2": [5.0, 5.4, 5.4], "optB88-vdW": [4.5, 5.4, 5.4], "spread": [0.5, 0.0, 0.0]}, "other_reactions": [{"equation": "pyrrole → NC₄H₄* + H*, by N–H scission", "doubts": ["Some of these results are doubtful; see the notes after them."], "r²SCAN+rVV10": {"reaction_energy_eV": -2.99}, "notes_on_the_results": {"doubts": ["Its reaction energy is that of a lower form of the product, to which no way was calculated."]}}]}, "SiO₂": {"cell": "1.45 nm², 101 atoms before the gas, 1×1 k-points and 540 eV", "whole_molecule": {"held_by": "1 hydrogen bond between its H and the face's O", "shortest_distances_Å": {"its H to the face's O": 1.99}, "bader_charge_of_the_bound_molecule_e": 0.05, "binding_energy_eV": {"r²SCAN+rVV10": -0.9, "rev-vdW-DF2": -0.86, "optB88-vdW": -1.03, "HSE06-D3(BJ)": -0.96, "ωB97M-V": -0.9, "spread": "0.17 eV (19%)"}, "vibrations": "calculated", "desorption": {"log10_prefactor_per_second_at_250_C": 16.2, "log10_rate_constant_per_second": {"r²SCAN+rVV10": [6.8, 8.6, 9.8], "rev-vdW-DF2": [7.3, 9.0, 10.1], "optB88-vdW": [5.2, 7.4, 8.8], "HSE06-D3(BJ)": [6.1, 8.0, 9.3], "ωB97M-V": [6.9, 8.7, 9.9], "spread": [2.1, 1.6, 1.3]}}}, "fastest_reaction_by_r²SCAN+rVV10_at_250_C": {"equation": "OH* + pyrrole → NC₄H₄* + H₂O", "doubts": ["Its top is the highest structure on the lowest way through all that DFT's search calculated, and may be no true saddle.", "Some of these results are doubtful; see the notes after them."], "sort": "condensation of its N–H with the face's O–H group", "lengths_at_its_top_Å": {"N–H, parting": 1.44, "Si–O, parting": 1.74, "H–O, forming": 1.1, "Si–N, forming": 2.23}, "barrier_eV": {"r²SCAN+rVV10": 1.71, "rev-vdW-DF2": 1.68, "optB88-vdW": 1.73, "HSE06-D3(BJ)": 1.79, "ωB97M-V": 1.8, "spread": "0.12 eV (7%)"}, "top_eV": {"r²SCAN+rVV10": 0.81, "rev-vdW-DF2": 0.81, "optB88-vdW": 0.69, "HSE06-D3(BJ)": 0.82, "ωB97M-V": 0.9, "spread": "0.21 eV (26%)"}, "vibrations": "calculated", "log10_prefactor_per_second_at_250_C": 11.6, "notes_on_the_results": {"doubts": ["An approximate top stands in for its transition state, so its rate is rough."]}}, "log10_rate_of_the_fastest_reaction_per_site_per_second": {"r²SCAN+rVV10": [-8.6, -6.9, -5.6], "rev-vdW-DF2": [-8.7, -6.9, -5.7], "optB88-vdW": [-7.7, -5.8, -4.7], "HSE06-D3(BJ)": [-8.9, -7.0, -5.8], "ωB97M-V": [-9.7, -7.7, -6.4], "spread": [2.0, 1.9, 1.7]}, "other_reactions": [{"equation": "pyrrole → NC₄H₄* + H*, by N–H scission, opening one of the face's Si–O bonds", "r²SCAN+rVV10": {"reaction_energy_eV": -0.05}}]}}, "inhibitor_layers": {"Mo(110)": {"form": "a layer of C₄H₄N from pyrrole, held by N–Mo and C–Mo bonds (pyrrole → C₄H₄N* + ½ H₂)", "molecules_in_the_cell": 7, "molecules_per_nm2": 4.6, "height_Å": 3.9, "bonds_to_the_face": {"C–Mo": {"for_each_molecule": 3.6, "mean_Å": 2.42}, "N–Mo": {"for_each_molecule": 1.9, "mean_Å": 2.28}}, "share_of_the_face_hidden_from_above": 0.98, "widest_opening_from_above_Å": 0.7, "widest_opening_with_one_missing_Å": 1.6, "energy_of_adding_the_first_eV": {"r²SCAN+rVV10": -2.15, "rev-vdW-DF2": -1.95, "optB88-vdW": -1.84, "spread": "0.31 eV (14%)"}, "notes_on_the_results": {"doubts": ["At 200 °C, with the inhibitor at 100 Pa and what it gives off at 0.1 Pa, this layer's free energy is about 0.4 eV a cell above that of a layer of 6 molecules, by r²SCAN+rVV10 and a lone molecule's thermal terms. So it would fill only with more of the inhibitor, or less of that gas."]}}, "SiO₂": {"form": "a layer of C₄H₄N from pyrrole, held by N–Si bonds, in place of some of the face's OH (pyrrole + OH* → C₄H₄N* + H₂O)", "molecules_in_the_cell": 4, "molecules_per_nm2": 2.8, "height_Å": 2.8, "bonds_to_the_face": {"N–Si": {"for_each_molecule": 1.0, "mean_Å": 1.72}}, "share_of_the_face_hidden_from_above": 0.57, "widest_opening_from_above_Å": 4.4, "widest_opening_with_one_missing_Å": 6.9, "face's_protons_left_in_the_cell": {"O–H": 2}, "energy_of_adding_the_first_eV": {"r²SCAN+rVV10": 0.33, "rev-vdW-DF2": 0.31, "HSE06-D3(BJ)": 0.24, "ωB97M-V": 0.29}, "notes_on_the_results": {"doubts": ["By r²SCAN+rVV10 this form wouldn't be taken up in 100 s at 100 Pa and then stay for a second, between 100 and 300 °C, so the layer may not form.", "At 200 °C, with the inhibitor at 100 Pa and what it gives off at 0.1 Pa, this layer's free energy is about 1.1 eV a cell above that of the clean face, by r²SCAN+rVV10 and a lone molecule's thermal terms. So it would fill only with more of the inhibitor, or less of that gas."]}}}, "precursor_on_a_full_layer": {"Mo(110)": {"cell": "1.54 nm², with 151 atoms in the slab and its layer, 2×2 k-points and a cutoff of 540 eV", "whole_molecule": {"held_by": "no bond or hydrogen bond, going by distances", "shortest_distances_Å": {"its O to an inhibitor's H": 2.42}, "height_of_its_Mo_above_the_undisturbed_layer's_highest_heavy_atom_Å": 2.2, "bader_charge_of_the_bound_molecule_e": -0.04, "binding_energy_eV": {"r²SCAN+rVV10": -0.6, "rev-vdW-DF2": -0.48, "optB88-vdW": -0.7, "spread": "0.22 eV (37%)"}, "vibrations": "estimated", "desorption": {"log10_prefactor_per_second_at_250_C": 16.4, "log10_rate_constant_per_second": {"r²SCAN+rVV10": [10.7, 11.8, 12.5], "rev-vdW-DF2": [12.0, 12.9, "at once"], "optB88-vdW": [9.4, 10.8, 11.6], "spread": [2.6, 2.1, null]}}}, "fastest_reaction_by_r²SCAN+rVV10_at_250_C": {"equation": "[C₄H₄N]* + Mo(CO)₆ → [C₄H₄N]Mo(CO)₅* + CO, where the inhibitor's group is in square brackets", "sort": "an attack at a lone pair of the inhibitor's N", "lengths_at_its_top_Å": {"Mo–C, parting": 3.05, "Mo–N, forming": 3.32}, "barrier_eV": {"r²SCAN+rVV10": 1.03, "rev-vdW-DF2": 1.07, "optB88-vdW": 1.03, "spread": "0.04 eV (4%)"}, "reaction_energy_with_the_by_product_in_the_gas_eV": {"r²SCAN+rVV10": -0.08, "rev-vdW-DF2": 0.08, "optB88-vdW": -0.12, "spread": "0.20 eV"}, "vibrations": "estimated", "log10_prefactor_per_second_at_250_C": 11.7}, "log10_rate_of_the_fastest_reaction_per_site_per_second": {"r²SCAN+rVV10": [-5.7, -4.8, -4.1], "rev-vdW-DF2": [-7.6, -6.3, -5.4], "optB88-vdW": [-4.5, -3.8, -3.3], "spread": [3.1, 2.5, 2.1]}}, "SiO₂": "It wasn't calculated, since this layer isn't shown to stay at any of these temperatures, by any of the methods."}, "precursor_on_a_layer_with_one_molecule_missing": {"Mo(110)": "Its search failed, or found no lasting reaction though the full layer's did, so no value is given.", "SiO₂": "It wasn't calculated, since this layer isn't shown to stay at any of these temperatures, by any of the methods."}, "comparison": {"about": "These are calculated steps on ideal slabs, and no forecast of whether or where a film grows, even where the methods agree. A rule that we built on such steps called 22 of 50 published cases of selective deposition rightly (44%), where always saying “no selectivity” gets 25. What follows comes from the same states as the rates above. The precursor's uptake is how often an empty site gains it for at least a second. Where the bound molecule stays that long, every collision is assumed to count, less any that a calculated saddle before that state turns back. Otherwise it's the collisions times the chance of its likeliest reaction that leaves its central atom there. It has a range where a product can fall back or carry that atom off, or where the whole molecule, if it ignored its neighbours, would fill most sites but leaves within a second, as the further step that uses that state up takes a second or no time. Where r²SCAN+rVV10 has a by-product leave within that second, its calculated exit is the further step, and gives no range. By our own criterion the inhibitor stays where a lone molecule takes the layer's form within 100 s at 100 Pa, and then can't return to the gas within a second. A form that loses an H to a metal, or an acidic one to a bare metallic nitride's N or a metal's adsorbed O (whose hop to the metal is assumed), stays instead unless it's over 0.2 eV uphill in free energy, with that H adsorbed or gone as H₂ at 0.1 Pa, and always where we lack the H's energy. The layer is then taken to be complete, unless heat removes one of its molecules, or takes one over the top of a scission on a metal (other than a β hydrogen's), within a second, which may only thin it, and the precursor then has no rate. Nor has it where a form that wouldn't last crosses such a top, or loses one of two fragments other than H, sooner than it returns to the gas. Otherwise, where no form stays the surface is taken to be clean, though a few molecules may still break there, and where only another form does, whose layer wasn't calculated, the precursor has no rate. A layer is full by our own cut-off on what a further molecule gains, and a missing molecule's site is as it was before the inhibitor came. Further bonds, cross-links and reactions of a molecule's leftover ligands are left out, and only a few sorts of loss were searched. A form that has given off a by-product is assumed not to return, though on a hydroxylated oxide it might, by taking a neighbouring OH's proton.", "the_inhibitor's_fate": {"Mo(110)": {"note": "These leave out its decomposition, which has no calculated rate.", "r²SCAN+rVV10": ["stays but may not fill its layer", "stays but may not fill its layer", "stays but may not fill its layer"], "rev-vdW-DF2": ["stays but may not fill its layer", "stays but may not fill its layer", "stays but may not fill its layer"], "optB88-vdW": ["stays but may not fill its layer", "stays but may not fill its layer", "stays but may not fill its layer"]}, "SiO₂": {"r²SCAN+rVV10": ["reacts too slowly to stay", "reacts too slowly to stay", "reacts too slowly to stay"], "rev-vdW-DF2": ["reacts too slowly to stay", "reacts too slowly to stay", "reacts too slowly to stay"], "optB88-vdW": ["reacts too slowly to stay", "reacts too slowly to stay", "reacts too slowly to stay"], "HSE06-D3(BJ)": ["reacts too slowly to stay", "reacts too slowly to stay", "reacts too slowly to stay"], "ωB97M-V": ["reacts too slowly to stay", "reacts too slowly to stay", "reacts too slowly to stay"]}}, "log10_of_the_precursor's_uptake_on_Mo(110)_over_that_on_SiO₂": {"without the inhibitor": {"r²SCAN+rVV10": [9.9, 8.8, 8.1], "rev-vdW-DF2": [11.6, 10.3, 9.3], "optB88-vdW": [7.1, 6.6, 6.2], "spread": [4.5, 3.7, 3.1]}}, "at_250_C": {"the inhibitor": "By r²SCAN+rVV10, on Mo(110) the inhibitor stays but may not fill its layer, and on SiO₂ it reacts too slowly to stay. On Mo(110) the full layer's free energy is about 0.4 eV a cell above that of 5 of its 7 molecules, with its by-product at 0.1 Pa, so it may not fill. On Mo(110) no rate is given for the layer's loss by heat or H₂. On SiO₂ the inhibitor's own barrier is rough, as its top is no saddle. The film's own surface is like Mo(110), so in this model further doses of the inhibitor would fare on the film as they do there.", "without the inhibitor": "By r²SCAN+rVV10, on Mo(110) the precursor binds by 5.4 eV and stays, and is assumed to be taken up at every collision, which is an upper limit, as any barrier on its way in is left out. On Mo(110) its bound state already has a bond far longer than in the gas, and so is partly reacted. On SiO₂ the precursor is taken up by reacting (Mo(CO)₆ → Mo(CO)₅* + CO), at about 10^-5 s⁻¹. Its calculated uptake is at least tenfold faster on Mo(110) by all 3 methods."}}, "run_times": {"about": "Measured hours of all the calculations that this pair draws on, most of which other records share. A card is a GPU.", "programs": ["dft", "dft", "PET-MAD-S 1.6.0", "simple-dftd3 1.7"], "r²SCAN+rVV10": {"core_hours": 1184.88, "card_hours": 0.51}, "rev-vdW-DF2": {"core_hours": 187.16}, "optB88-vdW": {"core_hours": 193.19}, "HSE06-D3(BJ)": {"core_hours": 9.48, "card_hours": 0.08}, "ωB97M-V": {"core_hours": 13.69, "card_hours": 0.16}, "searches, and other runs": {"core_hours": 367.6, "card_hours": 0.24}}}